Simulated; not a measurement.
{"formula": "Pt7Ag6", "space_group": "R-3m", "property": "relaxed structure and formation energy", "method": {"name": "r²SCAN", "program": "our DFT code", "known_error": "On alloys and other crystals with few anions or none in our tests, it missed measured formation enthalpies by 0.05 eV per atom and volumes by 1.5% on average. Its competing phases and elements may have used any of our builds. Put on one zero, their energies agreed within 0.13 meV per atom in nine of ten, but about one magnetic run in fifty ended in another state."}, "notes": ["A learned potential took the relaxation's first steps, and DFT finished it. No distortion of lower symmetry was looked for, except any that an order of spins or orbitals brings, so the crystal may be unstable against one.", "The values with spin–orbit coupling rest on a further run, with no atom moved. All the others leave it out. In our tests on six compounds, our DFT code and VASP differed by 0.01 eV per atom on average in the coupling's effect on the formation energy.", "The hull is built from a list of measured and predicted phases of these elements, in the same method. Most of those were relaxed by a learned potential and then loosely by DFT, which in a few left the potential's cell as it was.", "In our tests the cohesive energies of 22 transition metals missed by 0.4 eV per atom on average, and a compound carries its elements' errors in proportion.", "The states at the Fermi level are averaged over about 0.1 eV.", "A label such as Pt1 counts that element's sites, in the structure's order.", "The formation energy is relative to fcc Pt and fcc Ag.", "Our list of phases has no other structure of this formula, so none was compared."], "structure": {"cell": {"a": 5.299, "c": 27.368}, "sites": [["Pt", "3a", 0, 0, 0], ["Pt", "18h", 0.1649, 0.8351, 0.7448], ["Ag", "6c", 0, 0, 0.1666], ["Ag", "6c", 0, 0, 0.3474], ["Ag", "6c", 0, 0, 0.45]], "relaxed_in": "r²SCAN", "before_relaxation": {"source": "a calculated one from the Alexandria database", "space_group": "R-3m", "cell": {"a": 5.373, "c": 27.39}, "sites": [["Pt", "3a", 0, 0, 0], ["Pt", "18h", 0.1647, 0.8353, 0.7447], ["Ag", "6c", 0, 0, 0.1664], ["Ag", "6c", 0, 0, 0.3473], ["Ag", "6c", 0, 0, 0.4494]]}}, "values": {"formation_energy_eV_per_atom": -0.009, "energy_above_hull_meV_per_atom": 66, "cohesive_energy_eV_per_atom": 4.39, "band_gap_eV": 0.0, "states_at_fermi_level_per_eV_per_atom": 0.47, "unenhanced_sommerfeld_coefficient_mJ_per_K2_per_mol_of_atoms": 1.11, "density_g_per_cm3": 15.07, "volume_Å3_per_atom": 17.06, "magnetic_order": "none", "formation_energy_with_spin_orbit_eV_per_atom": 0.008, "band_gap_with_spin_orbit_eV": 0.0, "states_at_fermi_level_with_spin_orbit_per_eV_per_atom": 0.5, "dimensions_of_bonding": 3, "is_polar": false, "nearest_neighbours_Å": {"Pt–Pt": 2.62, "Ag–Ag": 2.74, "Pt–Ag": 2.85}, "neighbours": {"Pt1": "6 Pt at 2.64 Å and 6 Ag at 3.08 Å [icosahedron]", "Pt2": "5 Pt (2 at 2.62, 1 at 2.64 and 2 at 2.68 Å) and 7 Ag at 2.85 to 3.18 Å [icosahedron]", "Ag1": "6 Pt (3 at 2.86 and 3 at 2.87 Å) and 9 Ag (3 at 3.06 and 6 at 3.35 Å)", "Ag2": "4 Ag (1 at 2.81 and 3 at 3.16 Å) and 12 Pt (3 at 2.94, 3 at 3.08 and 6 at 3.18 Å)", "Ag3": "8 Ag (1 at 2.74, 1 at 2.81 and 6 at 3.35 Å) and 6 Pt at 2.85 Å"}, "lowest_mixture_of_other_formulas": [{"formula": "PtAg", "space_group": "R-3m", "share_of_atoms": 0.923, "formation_energy_eV_per_atom": -0.082, "structure_is_from": "the Materials Project"}, {"formula": "Pt", "share_of_atoms": 0.077}], "energy_above_that_mixture_meV_per_atom": 66}, "notes_on_the_results": {"notes": ["No lower state came from starting with parallel or opposed spins."]}, "run_times": {"relaxation_and_ground_state": ["The learned potential PET-MAD, first guess at the structure, which DFT may not use (13 atoms): 10 s on 4 vCPUs (Intel Xeon).", "Our DFT code, r²SCAN single point, 7 runs (13 atoms): from 18 s (196 k-points, light settings) to 59 s (500 k-points) on 4 vCPUs (Intel Xeon), summing to 4.0 min.", "Our DFT code, r²SCAN single point, 3 runs (26 atoms, spin-polarised, light settings): from 28 s (98 k-points) to 65 s (100 k-points) on 16 vCPUs (Intel Xeon), summing to 2.4 min.", "Our DFT code, r²SCAN relaxation (13 atoms, 196 k-points, 4 steps): 14 s on 16 vCPUs (Intel Xeon).", "Our DFT code, r²SCAN single point with band energies (13 atoms, 242 k-points, bands at 150 k-points): 26 s on 16 vCPUs (Intel Xeon).", "Our DFT code, r²SCAN single point with density of states (13 atoms, 108 k-points, 864-point k-mesh for the density of states): 12 s on 16 vCPUs (Intel Xeon).", "Our DFT code, r²SCAN+SOC single point with density of states (13 atoms, 108 k-points, 864-point k-mesh for the density of states): 37 s on 16 vCPUs (Intel Xeon).", "Together these used 79 vCPU-minutes."]}}